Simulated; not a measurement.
{"formula": "ZnInGaSeS3", "space_group": "P1", "property": "effective masses", "method": {"name": "r²SCAN without spin–orbit coupling or phonons, as the bare bands' conductivity masses, averaged over each edge's carriers at 300 K", "program": "The DFT code and BoltzTraP2 26.3.1", "known_error": "In our tests against HSE06 with spin–orbit coupling, r²SCAN's mean masses were 8% off for the electrons of 12 semiconductors and 13% off for the holes of nine, which were mostly too light."}, "notes": ["A carrier's mass is the harmonic mean over directions.", "The distance to the next band is the least at one k-point, among the states within 0.1 eV of the edge.", "Spin–orbit coupling on its heavy atoms can change the masses markedly.", "The remaining notes are on the crystal's structure and ground state.", "The gap in r²SCAN is typically 20 to 30% too narrow, by our tests."], "values": {"electron_mass_mₑ": 0.23, "electron_masses_by_direction_mₑ": {"at 5° from [1−10]": 0.21, "at 13° from [110]": 0.22, "at 12° from the normal to the ab plane": 0.27}, "electron_density_of_states_mass_mₑ": 0.22, "effective_density_of_conduction_states_at_300_K_per_cm3": 2.6e+18, "conduction_bottom_at": "Γ", "distance_to_the_next_conduction_band_eV": 1.35, "hole_mass_mₑ": 1.0, "hole_masses_by_direction_mₑ": {"at 18° from c": 0.46, "at 15° from the normal to the ac plane": 1.6, "at 17° from the normal to the bc plane": 5.1}, "hole_density_of_states_mass_mₑ": 2.1, "effective_density_of_valence_states_at_300_K_per_cm3": 7.4e+19, "valence_top_at": "Γ", "distance_to_the_next_valence_band_eV": 0.01}, "structure": {"cell": {"a": 5.581, "b": 5.582, "c": 6.551, "alpha": 114.32, "beta": 114.32, "gamma": 90.82}, "sites": [["Zn", "1a", 0, 0, 0], ["In", "1a", 0.4949, 0.5093, 0.0043], ["Ga", "1a", 0.2546, 0.7648, 0.5099], ["Se", "1a", 0.8902, 0.3761, 0.2872], ["S", "1a", 0.1104, 0.1101, 0.7368], ["S", "1a", 0.367, 0.8976, 0.2684], ["S", "1a", 0.6203, 0.6408, 0.7368]], "relaxed_in": "r²SCAN", "starting_structure": "a calculated one from the Open Quantum Materials Database"}, "ground_state": {"method": "r²SCAN", "program": "dft", "energy_above_hull_meV_per_atom": 12, "magnetic_order": "none"}, "run_times": {"this_property": ["r²SCAN single point with band energies, 5 runs (7 atoms, 4×4×4 k-mesh): from 11 s (bands at 269 k-points) to 14 s (bands at 295 k-points) on 16 vCPUs (AMD EPYC), summing to 60 s.", "BoltzTraP2, band interpolation and Boltzmann transport (7 atoms, 4 bands, 729 irreducible k-points): 13 s on 4 vCPUs (AMD EPYC).", "Together these used 17 vCPU-minutes."]}}